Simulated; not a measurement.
{"material": "amorphous SiO₂/largely crystalline HfO₂ with an oxide layer of 50% Bi and 50% Sn, at 3.6×10¹⁴ cations/cm²", "family": "thinner and thicker dipole layers between amorphous silica and largely crystalline hafnia", "design": {"dopant": "Bi", "codopant": "Sn", "share": 50, "cations": 4}, "added_cations_1e14_per_cm2": {"Bi": 1.81, "Sn": 1.81}, "method": "Learned potentials made this structure. NEP89 quenched the two films, and PET-MAD relaxed them, and then, with every mass set to 25 u, melted the middle of the stack at 5000 K, held it at 3200 K for 4.5 ps, cooled it to 1400 K in 9 ps and then to 100 K, and relaxed it. r²SCAN at 500 eV (PAW, Γ point, dipole correction) then relaxed it for up to 12 steps, towards 0.12 eV/Å. Atoms tagged 0 stayed where the potentials put them, and those tagged 2 moved as one body. The undoped stacks' and crystalline oxides' values were calculated beforehand in the DFT code, with the same PAW files. A threshold shift is the vacuum step of a blank, which is the same stack with a layer of HfO₂, less this stack's. The blank's layer has as many cations as this one. What HSE06 adds to the blank is taken from a blank with eight. No cell was tested for whether bonds still join the silica to the hafnia.", "check_against_measurements": "At this dose the method failed its check. With La, Al and Y, mean shifts from the blank were 0.165 V off, where predicting no shift gives 0.166, though the three came out in the measured order. From the stack with no layer, which wasn't the check's zero, they were 0.05 V off. The measured values were interpolated or scaled from other doses, and the other elements and quantities are unchecked at this one. No measured shift was compared for Bi. No measured shift was compared for Sn.", "limits": "There is no silicon channel, gate metal or fixed charge, and the layer was put at the interface by hand. The potentials have no explicit long-range electrostatics. PET-MAD's energies favour large dipoles more than r²SCAN's do, so it probably exaggerates differences between layers. The slab's free faces can set its gap. The melt's height is fixed by an assumed volume for each oxide, which the added thickness mostly repeats.", "note": "This is one small glass. Its step scatters from glass to glass by 0.6 to 1.2 V, depending on the layer, so only the mean of many is a prediction. A state's shares are as the DFT code divides it among the atoms, and another division would give other shares.", "zero_of_the_shifts": "The blank only adds HfO₂ to HfO₂, which should shift nothing, yet its vacuum step lies 0.21 ± 0.05 V from that of the stack with no layer, for an unknown cause. So the zero of these shifts is unsure by about that much, and those from the blank were mostly more negative than the measured ones. This layer's mean shift is negative from the blank and positive from the stack with no layer, so the calculation doesn't show which way it moves a threshold.", "threshold_shift_of_all_cells_V": {"mean": -0.192, "standard_error": 0.061, "cells": 123, "mean_from_the_stack_with_no_layer": 0.01}, "r2SCAN": {"vacuum_step_hafnia_less_silica_eV": -1.717, "slab_gap_eV": 4.013, "highest_filled_state_shares": {"O": 0.92, "Si": 0.0, "Hf": 0.06, "Sn": 0.0, "Bi": 0.02}, "lowest_empty_state_shares": {"O": 0.54, "Si": 0.02, "Hf": 0.16, "Sn": 0.24, "Bi": 0.03}, "threshold_shift_V": 1.053, "largest_force_left_eV_per_angstrom": 0.075, "dopants": {"Bi": {"effective_coordination_number": 3.62, "oxygen_bond_angstrom": 2.178, "share_of_its_oxygens_on_Si": 0.22, "share_of_its_oxygens_on_Hf": 0.78}, "Sn": {"effective_coordination_number": 5.02, "oxygen_bond_angstrom": 2.014, "share_of_its_oxygens_on_Si": 0.55, "share_of_its_oxygens_on_Hf": 0.64}}, "Si_O_Si_bridges": 42, "oxygens_on_one_Si": 12, "O_O_bonds": 0}, "structure_from_the_learned_potentials": {"cell_angstrom": [10.5, 10.5, 28.0], "elements": "O O O O O O O O O Si O O Si Si O Si Si Si O O O O O O O Si O O O O O Si O O O O O O O O O O Si Si Si O Si O O O Si O O O Si Si O O Si Si Si O Si O Si Si O O Si O Si Si O Hf O O Hf Hf Hf O O Hf Hf O O O O Hf O O O O Hf Hf Hf Hf Hf O O O O Hf Hf O O O Hf O Hf O O O Hf Hf O O Hf O O Hf O Hf O O O Hf Hf O O O O O O Hf O O O O O O O O O O O Sn O Sn Bi O O O O Bi O", "tags": "01101110110101000101001000100111001000011100110111111101000100000100111121112212122111121122111111222112222212221121222222121221111122122212111111111111111", "positions_angstrom": [[2.528, 2.356, 7.826], [1.605, 6.177, 10.439], [9.154, 10.101, 11.146], [9.384, 2.866, 5.553], [1.258, 2.078, 10.144], [0.65, 3.17, 12.453], [8.223, 7.815, 12.523], [5.701, 1.542, 8.211], [3.92, 10.433, 12.535], [1.74, 7.742, 10.007], [9.777, 0.232, 5.823], [0.581, 8.818, 10.13], [1.121, 2.605, 8.6], [6.452, 1.244, 15.054], [4.651, 5.591, 5.283], [5.046, 5.304, 8.438], [5.757, 1.38, 6.598], [9.533, 9.154, 9.822], [10.267, 6.33, 7.639], [5.648, 1.794, 10.844], [6.161, 8.542, 7.941], [0.676, 4.146, 8.443], [2.8, 3.957, 10.663], [8.3, 8.687, 6.271], [2.06, 7.514, 8.424], [2.782, 2.344, 6.207], [3.415, 5.95, 12.266], [6.246, 7.569, 5.498], [6.214, 5.723, 7.406], [7.265, 10.286, 9.455], [8.816, 7.69, 9.958], [8.175, 4.317, 10.853], [2.756, 3.814, 5.52], [6.211, 10.37, 6.124], [7.482, 2.504, 15.175], [10.495, 1.789, 7.759], [9.468, 9.701, 8.277], [2.093, 6.323, 6.114], [4.251, 1.66, 5.985], [4.836, 9.685, 10.238], [7.667, 2.893, 10.008], [4.786, 8.109, 12.69], [6.706, 8.83, 6.444], [8.045, 3.649, 6.14], [3.09, 5.52, 10.728], [2.806, 8.244, 11.119], [3.29, 5.213, 6.102], [6.394, 7.891, 10.468], [9.361, 4.931, 9.95], [4.305, 6.044, 9.726], [5.044, 9.499, 11.876], [5.586, 3.99, 9.164], [2.263, 7.901, 13.747], [8.505, 3.84, 12.328], [1.117, 7.121, 7.153], [3.838, 1.26, 13.398], [1.428, 1.684, 5.559], [7.371, 4.934, 5.311], [9.78, 4.975, 8.405], [1.894, 2.855, 11.46], [6.162, 5.963, 5.8], [6.855, 2.518, 6.163], [9.676, 9.382, 6.707], [8.59, 4.231, 7.58], [10.389, 1.69, 6.127], [6.141, 9.124, 9.447], [3.717, 4.89, 7.632], [0.492, 8.458, 6.461], [3.272, 7.554, 12.544], [7.277, 5.653, 11.056], [6.032, 2.522, 9.473], [7.719, 7.227, 11.089], [3.524, 9.087, 22.717], [10.413, 9.349, 17.412], [5.952, 8.486, 17.754], [1.78, 5.317, 17.088], [1.775, 2.686, 22.286], [1.775, 7.935, 22.284], [9.544, 2.679, 13.558], [7.026, 6.646, 22.653], [10.398, 0.88, 14.08], [3.524, 5.271, 21.186], [5.275, 7.934, 22.285], [9.235, 5.628, 16.81], [4.834, 5.694, 16.933], [0.21, 2.69, 18.647], [8.402, 3.282, 17.787], [0.028, 0.022, 21.186], [1.302, 0.298, 16.909], [3.488, 2.733, 18.931], [0.022, 3.837, 22.71], [5.273, 9.402, 20.897], [0.08, 4.178, 17.259], [5.108, 1.466, 18.544], [5.068, 6.909, 18.508], [8.623, 9.64, 13.336], [3.553, 4.218, 17.528], [5.429, 3.204, 17.486], [0.026, 6.647, 22.653], [3.526, 1.397, 22.659], [1.775, 4.15, 20.895], [7.17, 9.783, 17.041], [1.883, 1.446, 18.561], [8.777, 9.405, 20.893], [1.777, 1.424, 20.705], [8.778, 6.676, 20.698], [8.775, 2.684, 22.279], [0.026, 9.089, 22.71], [8.968, 1.597, 18.636], [7.022, 3.835, 22.706], [5.271, 1.422, 20.699], [7.026, 1.395, 22.65], [8.886, 6.67, 18.527], [1.753, 6.875, 18.504], [5.275, 6.673, 20.701], [2.094, 2.775, 16.842], [5.273, 2.685, 22.28], [8.774, 4.154, 20.891], [8.78, 1.426, 20.697], [0.024, 5.27, 21.184], [1.777, 6.672, 20.701], [7.025, 0.019, 21.184], [0.072, 0.187, 19.092], [3.525, 3.838, 22.712], [8.964, 0.367, 17.076], [7.024, 5.271, 21.184], [3.525, 0.02, 21.19], [10.496, 5.415, 19.048], [5.349, 1.626, 13.939], [6.566, 9.954, 12.286], [3.444, 5.432, 19.108], [3.569, 0.25, 18.962], [1.778, 9.399, 20.893], [8.776, 7.937, 22.281], [7.016, 0.506, 18.901], [3.524, 6.646, 22.656], [0.025, 1.396, 22.656], [5.272, 4.152, 20.89], [8.585, 8.324, 17.346], [7.025, 9.087, 22.71], [5.782, 0.823, 16.553], [1.13, 7.886, 16.639], [7.038, 5.873, 18.909], [0.067, 8.004, 18.918], [9.839, 8.798, 14.686], [7.44, 0.879, 11.118], [3.359, 7.93, 18.554], [1.253, 1.547, 15.363], [0.6, 7.121, 14.748], [3.04, 2.28, 12.452], [3.03, 1.091, 14.772], [8.296, 1.228, 12.861], [10.419, 3.234, 15.396], [7.037, 4.272, 16.517], [7.264, 10.258, 14.926]]}, "structure_after_r2SCAN": {"cell_angstrom": [10.5, 10.5, 28.0], "elements": "O O O O O O O O O Si O O Si Si O Si Si Si O O O O O O O Si O O O O O Si O O O O O O O O O O Si Si Si O Si O O O Si O O O Si Si O O Si Si Si O Si O Si Si O O Si O Si Si O Hf O O Hf Hf Hf O O Hf Hf O O O O Hf O O O O Hf Hf Hf Hf Hf O O O O Hf Hf O O O Hf O Hf O O O Hf Hf O O Hf O O Hf O Hf O O O Hf Hf O O O O O O Hf O O O O O O O O O O O Sn O Sn Bi O O O O Bi O", "tags": "01101110110101000101001000100111001000011100110111111101000100000100111121112212122111121122111111222112222212221121222222121221111122122212111111111111111", "positions_angstrom": [[2.528, 2.356, 7.826], [1.598, 6.157, 10.429], [9.195, 10.082, 11.099], [9.384, 2.866, 5.553], [1.216, 2.031, 10.119], [0.774, 3.045, 12.495], [8.392, 7.784, 12.5], [5.701, 1.542, 8.211], [4.02, 10.258, 12.622], [1.779, 7.721, 10.008], [9.777, 0.232, 5.823], [0.654, 8.838, 10.137], [1.121, 2.605, 8.6], [6.58, 1.188, 14.872], [4.651, 5.591, 5.283], [5.046, 5.304, 8.438], [5.757, 1.38, 6.598], [9.604, 9.132, 9.802], [10.267, 6.33, 7.639], [5.658, 1.764, 10.822], [6.161, 8.542, 7.941], [0.676, 4.146, 8.443], [2.774, 3.91, 10.59], [8.3, 8.687, 6.271], [2.06, 7.514, 8.424], [2.782, 2.344, 6.207], [3.413, 5.837, 12.241], [6.246, 7.569, 5.498], [6.214, 5.723, 7.406], [7.272, 10.277, 9.408], [8.911, 7.657, 9.939], [8.199, 4.309, 10.845], [2.756, 3.814, 5.52], [6.211, 10.37, 6.124], [7.62, 2.435, 15.006], [10.495, 1.789, 7.759], [9.468, 9.701, 8.277], [2.093, 6.323, 6.114], [4.251, 1.66, 5.985], [4.87, 9.607, 10.258], [7.671, 2.899, 10.022], [4.878, 7.941, 12.648], [6.706, 8.83, 6.444], [8.045, 3.649, 6.14], [3.076, 5.467, 10.69], [2.871, 8.166, 11.115], [3.29, 5.213, 6.102], [6.499, 7.87, 10.453], [9.378, 4.933, 9.949], [4.303, 6.034, 9.726], [5.126, 9.357, 11.881], [5.594, 3.991, 9.163], [2.344, 7.809, 13.721], [8.616, 3.857, 12.307], [1.117, 7.121, 7.153], [3.963, 1.205, 13.264], [1.428, 1.684, 5.559], [7.371, 4.934, 5.311], [9.78, 4.975, 8.405], [1.937, 2.767, 11.402], [6.162, 5.963, 5.8], [6.855, 2.518, 6.163], [9.676, 9.382, 6.707], [8.59, 4.231, 7.58], [10.389, 1.69, 6.127], [6.176, 9.095, 9.444], [3.717, 4.89, 7.632], [0.492, 8.458, 6.461], [3.342, 7.444, 12.522], [7.316, 5.647, 11.082], [6.043, 2.523, 9.468], [7.824, 7.207, 11.083], [3.622, 8.901, 22.453], [10.488, 9.191, 17.098], [6.003, 8.331, 17.448], [1.874, 5.186, 16.829], [1.873, 2.5, 22.023], [1.873, 7.749, 22.021], [9.542, 2.592, 13.481], [7.125, 6.46, 22.39], [10.419, 0.711, 13.878], [3.622, 5.085, 20.922], [5.373, 7.748, 22.022], [9.391, 5.521, 16.566], [4.903, 5.552, 16.661], [0.308, 2.519, 18.474], [8.538, 3.179, 17.602], [0.126, -0.165, 20.922], [1.394, 0.143, 16.627], [3.565, 2.567, 18.655], [0.121, 3.651, 22.446], [5.372, 9.215, 20.633], [0.197, 4.01, 17.09], [5.194, 1.33, 18.308], [5.152, 6.76, 18.233], [8.812, 9.644, 13.275], [3.635, 4.065, 17.26], [5.554, 3.109, 17.326], [0.124, 6.461, 22.389], [3.624, 1.211, 22.395], [1.874, 3.964, 20.631], [7.242, 9.655, 16.831], [1.966, 1.268, 18.306], [8.875, 9.219, 20.629], [1.875, 1.238, 20.441], [8.876, 6.49, 20.435], [8.873, 2.498, 22.016], [0.124, 8.902, 22.447], [9.071, 1.442, 18.386], [7.12, 3.649, 22.442], [5.37, 1.236, 20.435], [7.124, 1.209, 22.386], [9.005, 6.538, 18.275], [1.853, 6.73, 18.258], [5.373, 6.487, 20.438], [2.092, 2.66, 16.648], [5.371, 2.499, 22.016], [8.872, 3.968, 20.628], [8.878, 1.239, 20.433], [0.122, 5.084, 20.921], [1.876, 6.486, 20.438], [7.123, -0.167, 20.92], [0.164, 0.011, 18.82], [3.623, 3.652, 22.449], [9.054, 0.248, 16.814], [7.122, 5.084, 20.921], [3.623, -0.166, 20.927], [10.611, 5.258, 18.812], [5.474, 1.606, 13.769], [6.635, 9.865, 12.241], [3.549, 5.252, 18.846], [3.665, 0.094, 18.702], [1.876, 9.213, 20.629], [8.874, 7.751, 22.018], [7.113, 0.326, 18.66], [3.623, 6.46, 22.393], [0.123, 1.21, 22.393], [5.37, 3.966, 20.627], [8.637, 8.205, 17.171], [7.124, 8.9, 22.446], [5.881, 0.745, 16.34], [1.284, 7.74, 16.427], [7.138, 5.69, 18.59], [0.156, 7.849, 18.645], [9.955, 8.732, 14.722], [7.424, 0.817, 11.072], [3.46, 7.771, 18.362], [1.304, 1.43, 15.127], [0.65, 6.978, 14.603], [3.166, 2.108, 12.21], [3.145, 1.213, 14.643], [8.29, 1.199, 12.772], [10.455, 3.041, 15.262], [7.137, 4.237, 16.397], [7.38, 10.199, 14.753]]}, "run_times": ["melt and quench of 2 cells with the learned potential PET-MAD, 64 runs (155 atoms): 1,879 to 5,284 s each on 4 vCPUs (AMD EPYC, Intel Xeon).", "r²SCAN relaxation, 128 runs (155 atoms): 81 to 1,087 s each on 16 vCPUs (AMD EPYC, Intel Xeon).", "HSE06 single point, 4 runs (155 atoms): 502 to 830 s each on 16 vCPUs (AMD EPYC, Intel Xeon)."]}